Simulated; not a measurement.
{"formula": "LaScCu2", "space_group": "R-3m", "property": "relaxed structure and formation energy", "method": {"name": "r²SCAN", "program": "dft", "known_error": "On alloys and other crystals with few anions or none in our tests, it missed measured formation enthalpies by 0.05 eV per atom and volumes by 1.5% on average."}, "notes": ["A learned potential took the relaxation's first steps, and DFT finished it. No distortion of lower symmetry was looked for, except any that an order of spins or orbitals brings, so the crystal may be unstable against one.", "The hull is built from a list of measured and predicted phases of these elements, in the same method. Most of those were relaxed by a learned potential and then loosely by DFT, which in a few left the potential's cell as it was.", "In our tests the cohesive energies of 22 transition metals missed by 0.4 eV per atom on average, and a compound carries its elements' errors in proportion.", "The states at the Fermi level are averaged over about 0.1 eV."], "structure": {"cell": {"a": 4.596, "c": 14.325}, "sites": [["La", "3a", 0, 0, 0], ["Sc", "3b", 0, 0, 0.5], ["Cu", "6c", 0, 0, 0.203]], "relaxed_in": "r²SCAN", "before_relaxation": {"source": "a calculated one from the Alexandria database", "space_group": "R-3m", "cell": {"a": 4.625, "c": 14.297}, "sites": [["La", "3a", 0, 0, 0], ["Sc", "3b", 0, 0, 0.5], ["Cu", "6c", 0, 0, 0.205]]}}, "values": {"formation_energy_eV_per_atom": -0.154, "energy_above_hull_meV_per_atom": 62, "cohesive_energy_eV_per_atom": 4.09, "band_gap_eV": 0.0, "states_at_fermi_level_per_eV_per_atom": 0.6, "unenhanced_sommerfeld_coefficient_mJ_per_K2_per_mol_of_atoms": 1.42, "density_g_per_cm3": 5.91, "volume_Å3_per_atom": 21.84, "magnetic_order": "none", "dimensions_of_bonding": 3, "is_polar": false, "nearest_neighbours_Å": {"Sc–Cu": 2.7, "La–Cu": 2.91}, "neighbours": {"La": "8 Cu (2 at 2.91 and 6 at 3.24 Å) and 6 Sc at 3.57 Å", "Sc": "6 Cu at 2.70 Å and 6 La at 3.57 Å [distorted icosahedron]", "Cu": "3 Sc at 2.70 Å, 3 Cu at 2.85 Å and 4 La (1 at 2.91 and 3 at 3.24 Å)"}, "lowest_mixture_of_other_formulas": [{"formula": "LaCu", "space_group": "Pnma", "share_of_atoms": 0.5, "formation_energy_eV_per_atom": -0.162, "structure_is_from": "the Materials Project"}, {"formula": "ScCu", "space_group": "Pm-3m", "share_of_atoms": 0.5, "formation_energy_eV_per_atom": -0.27, "structure_is_from": "the Materials Project"}], "energy_above_that_mixture_meV_per_atom": 62}, "notes_on_the_results": {"notes": ["The formation energy is relative to double hcp La, hcp Sc (ferromagnetic in r²SCAN, unlike the real metal; the moments lower it by about 40 meV per atom) and fcc Cu.", "Another structure of this formula, one built by analogy with a form of LuScCu₂, in space group Fm-3m, lies 53 meV per atom above the crystal.", "No lower state came from starting with parallel or opposed spins."]}, "run_times": {"relaxation_and_ground_state": ["The learned potential PET-MAD, first guess at the structure, which DFT may not use (4 atoms): 10 s on 4 vCPUs (AMD EPYC).", "r²SCAN single point, 7 runs: from 6 s (4 atoms, 432 k-points, light settings) to 51 s (8 atoms, 256 k-points, spin-polarised, light settings) on 4 vCPUs, summing to 2.7 min.", "r²SCAN single point, 2 runs (8 atoms, spin-polarised, light settings): 28 s (216 k-points) and 35 s (256 k-points) on 16 vCPUs (AMD EPYC).", "r²SCAN relaxation (4 atoms, 448 k-points, 6 steps): 35 s on 4 vCPUs (AMD EPYC).", "r²SCAN relaxation (4 atoms, 2,700 k-points, 4 steps): 35 s on 16 vCPUs (Intel Xeon).", "r²SCAN single point with band energies (4 atoms, 675 k-points, bands at 288 k-points): 32 s on 4 vCPUs (Intel Xeon).", "Together these used 42 vCPU-minutes."]}}